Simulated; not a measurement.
{"formula": "BiAuOS", "space_group": "P2_1", "property": "refractive index and optical absorption", "method": {"name": "r²SCAN by independent particles, moved to HSE06's gap, without excitons, local fields, phonons or spin–orbit coupling", "program": "dft", "known_error": "In our tests on 54 crystals with direct gaps over 1.2 eV, it missed the refractive index measured below the gap by 3% on average, while Abbe numbers were about a quarter too high, and absorption near the edge was often only half the measured."}, "notes": ["If p, d or f levels of Bi and Au form a band edge, spin–orbit coupling mixes them, which can brighten a weak or forbidden transition, though not one that parity forbids, and can shrink the spread between polarisations.", "The onsets share the error of HSE06's gap. In our tests on 56 compounds of Tl, Pb or Bi, HSE06 without spin–orbit coupling missed the measured gap by 0.5 eV on average, and was usually too wide.", "Coordinates of k are in the reciprocal axes of the conventional cell.", "The remaining notes are on the crystal's structure and ground state.", "Without spin–orbit coupling, the gap in r²SCAN of a compound of Pb, Bi or Po can be far wider than the real one, as it is in PbTe and Bi₂Te₃.", "With spin–orbit coupling a gap in r²SCAN is usually too narrow, so it needn't be nearer the real one than the gap without."], "caution": "Some of these results are doubtful; see the notes after them.", "values": {"refractive_index_at_long_wavelengths": 2.8, "electronic_permittivity": 7.84, "refractive_index_at_589_nm": 3.17, "refractive_index_at_589_nm_by_polarisation": {"at 38° from c": 3.08, "along b": 3.17, "at 30° from a": 3.24}, "birefringence_at_long_wavelengths": 0.067, "birefringence_at_589_nm": 0.161, "abbe_number": null, "onset_of_direct_absorption_at_1_per_μm_eV": 2.16, "onset_above_band_gap_eV": 0.18, "onset_of_direct_absorption_at_10_per_μm_eV": 2.77, "direct_absorption_at_589_nm_per_μm": 0.69, "efficiency_of_an_ideal_solar_cell_0.5_μm_thick_by_direct_absorption_percent": 18.1}, "structure": {"cell": {"a": 5.721, "b": 5.684, "c": 10.705, "beta": 98.58}, "sites": [["Bi", "2a", -0.0035, 0, 0.1239], ["Bi", "2a", 0.4664, 0.9982, 0.8902], ["Au", "2a", 0.144, 0.4377, 0.487], ["Au", "2a", 0.4064, 0.188, 0.3117], ["O", "2a", 0.2549, 0.2487, 0.9977], ["O", "2a", 0.2603, 0.7321, 0.9916], ["S", "2a", 0.0808, 0.4593, 0.2682], ["S", "2a", 0.3071, 0.4095, 0.6967]], "relaxed_in": "r²SCAN", "starting_structure": "a calculated one from the Open Quantum Materials Database"}, "ground_state": {"method": "r²SCAN", "program": "dft", "energy_above_hull_meV_per_atom": 83, "magnetic_order": "none"}, "notes_on_the_results": {"notes": ["Every transition is moved up by 0.49 eV, which makes the least direct gap 1.98 eV, as in HSE06. That is also its band gap.", "The transition across r²SCAN's least direct gap, at the zone-boundary point k = (0, 0, 0.5), is weak: its Kane energy 2|p|²/m is 0.15 eV, as a mean over polarisations. The first transition at that point whose mean Kane energy is 1 eV or more lies 0.46 eV higher.", "Some polarisation reaches 1 per μm at 2.08 eV, and at 2.43 eV all of them do, a spread of 0.35 eV. The first polarisation lies at 7° from a and the last at 25° from c, 81° apart.", "Up to 9 eV, the mean ε₂, smoothed by 0.1 eV, has a peak of 12 at 4.8 eV.", "Light of 589 nm lies above the direct gap, so the index there is the real part of a complex one, which we haven't tested and which can change fast with the wavelength. The mean index rises by 0.3609 from 656 to 486 nm, for an Abbe number of 6.0, which doesn't count, since the crystal absorbs at or near those wavelengths.", "Sunlight (AM1.5G) offers 15.0 mA/cm² above the band gap of 1.98 eV, of which a film 500 nm thick on a mirror, with no reflection at its front, absorbs 11.7. With only the radiative loss of a perfect absorber with that gap, a film's efficiency would be 18.1%.", "Spin–orbit coupling, which is left out, narrows the least direct gap by 0.37 eV, and may move the onsets by as much. The absorption at 589 nm could then be much stronger. A solar cell's efficiency could be far from this one."]}, "run_times": {"this_property": ["HSE06 single point with band energies (16 atoms, 48 k-points, bands at 5 k-points): 51 s on 16 vCPUs (AMD EPYC).", "r²SCAN single point with independent-particle optics (16 atoms, 48 k-points, 24-point k-mesh for the optics, 158 bands, k·p interpolation between the k-points): 66 s on 4 vCPUs (AMD EPYC).", "r²SCAN single point with independent-particle optics (16 atoms, 48 k-points, 1 k-point for the optics, 24 empty bands): 37 s on 4 vCPUs (AMD EPYC).", "Together these used 20 vCPU-minutes."]}}